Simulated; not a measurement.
{"formula": "CsRb3K2As2", "space_group": "P3m1", "property": "effective masses", "method": {"name": "r²SCAN+rVV10 without spin–orbit coupling or phonons, as the bare bands' conductivity masses, averaged over each edge's carriers at 300 K", "program": "The DFT code and BoltzTraP2 26.3.1"}, "notes": ["A carrier's mass is the harmonic mean over directions.", "The distance to the next band is the least at one k-point, among the states within 0.1 eV of the edge."], "caution": "Some of these results are doubtful; see the notes after them.", "structure": {"cell": {"a": 5.848, "c": 10.928}, "sites": [["Cs", "1a", 0, 0, 0], ["Rb", "1a", 0, 0, 0.3337], ["Rb", "1b", "1/3", "2/3", 0.4968], ["Rb", "1b", "1/3", "2/3", 0.8297], ["K", "1c", "2/3", "1/3", 0.1698], ["K", "1c", "2/3", "1/3", 0.6574], ["As", "1a", 0, 0, 0.6605], ["As", "1b", "1/3", "2/3", 0.1692]], "relaxed_in": "r²SCAN+rVV10", "starting_structure": "a calculated one from the Open Quantum Materials Database"}, "values": {"electron_mass_mₑ": 0.18, "electron_masses_by_direction_mₑ": {"in the ab plane": 0.19, "along c": 0.16}, "electron_density_of_states_mass_mₑ": 0.17, "effective_density_of_conduction_states_at_300_K_per_cm3": 1.7e+18, "conduction_bottom_at": "Γ", "distance_to_the_next_conduction_band_eV": 1.97, "hole_mass_mₑ": 2.6, "hole_masses_by_direction_mₑ": {"in the ab plane": 2.4, "along c": 3.1}, "hole_density_of_states_mass_mₑ": 5.3, "effective_density_of_valence_states_at_300_K_per_cm3": 3e+20, "valence_top_at": "M", "distance_to_the_next_valence_band_eV": 0.05}, "ground_state": {"method": "r²SCAN+rVV10", "program": "dft", "energy_above_hull_meV_per_atom": 3, "magnetic_order": "none"}, "notes_on_the_results": {"notes": ["The gap of these bands, 0.30 eV, is well under HSE06's with spin–orbit coupling, 0.55, so a light band's mass is probably too light.", "The remaining notes are on the crystal's structure and ground state.", "In r²SCAN+rVV10, a gap as narrow as this crystal's is often half the real one, or less."], "on_the_method": {"known_error": "These bands' gap is far from HSE06's, which our tests don't cover, and a light band's mass can then be off by a factor of two or more."}}, "run_times": {"this_property": ["r²SCAN+rVV10 single point with band energies, 2 runs (8 atoms, 81 k-points): 25 s (bands at 28 k-points) and 30 s (bands at 31 k-points) on 4 vCPUs (Intel Xeon).", "r²SCAN+rVV10 single point with band energies, 4 runs (8 atoms, 81 k-points): from 17 s (bands at 111 k-points) to 27 s (bands at 320 k-points) on 16 vCPUs (Intel Xeon), summing to 94 s.", "BoltzTraP2, band interpolation and Boltzmann transport (8 atoms, 6 bands, 305 irreducible k-points): 16 s on 4 vCPUs (AMD EPYC).", "Together these used 30 vCPU-minutes."]}}